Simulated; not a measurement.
{"formula": "Co7(TeO3)4Br6", "space_group": "C2/c", "property": "electric field gradients and quadrupole couplings", "method": {"name": "r²SCAN+U (U = 2.3 eV on Co)", "program": "dft", "known_error": "In our tests on 74 crystals, none a known magnet or with a U, 83 quadrupole couplings lay typically 10% from the measured ones, but small ones can be far off, and in four salts with nearly degenerate d orbitals Fe's Mössbauer splittings were mostly 1.6 to 3 times too large."}, "notes": ["The gradients are for atoms at rest. Vzz is the tensor's principal value of largest size. A coupling is the size of eQVzz/h, for the isotope's tabulated quadrupole moment Q (Stone, IAEA, INDC(NDS)-0833, 2021). A site's number counts its element's sites in the structure's order.", "Spin–orbit coupling is left out, which can move the gradients at and beside Te. In our tests it moved some heavy elements' by next to nothing, and Bi's in Bi₂Se₃ by over half.", "The gradients are those of the magnetic state, whose order, uneven filling of the orbitals or slight distortion can give a site a gradient or an asymmetry that the structure's symmetry forbids. Where it makes a site's atoms differ, the largest is given. An NQR line leaves out the hyperfine field of that order, which would split it.", "The remaining notes are on the crystal's structure and ground state.", "In our tests on oxides, the gap in r²SCAN with a U missed measured ones by 0.5 eV on average, and was about as often too wide as too narrow.", "r²SCAN+U can choose the wrong magnetic order, or give one to a crystal that really has none."], "caution": "Some of these results are doubtful; see the notes after them.", "values": {"sites": {"Co1": {"Vzz_1e21_V_per_m2": 10.0, "asymmetry": 0.29, "isotope": "59Co", "quadrupole_coupling_size_MHz": 102, "highest_NQR_line_MHz": 21.6}, "Co2": {"Vzz_1e21_V_per_m2": -9.76, "asymmetry": 0.61, "isotope": "59Co", "quadrupole_coupling_size_MHz": 99.1, "highest_NQR_line_MHz": 20.4}, "Co3": {"Vzz_1e21_V_per_m2": -8.42, "asymmetry": 0.95, "isotope": "59Co", "quadrupole_coupling_size_MHz": 85.5, "highest_NQR_line_MHz": 16.5}, "Co4": {"Vzz_1e21_V_per_m2": 6.9, "asymmetry": 0.92, "isotope": "59Co", "quadrupole_coupling_size_MHz": 70.1, "highest_NQR_line_MHz": 13.7}, "Te1": {"Vzz_1e21_V_per_m2": -47.3, "asymmetry": 0.14}, "Te2": {"Vzz_1e21_V_per_m2": -44.1, "asymmetry": 0.22}, "Br1": {"Vzz_1e21_V_per_m2": -12.7, "asymmetry": 0.09, "Vzz_axis": "at 86° to its shortest bond (to Co)", "isotope": "79Br", "quadrupole_coupling_size_MHz": 94.8, "highest_NQR_line_MHz": 47.5}, "Br2": {"Vzz_1e21_V_per_m2": 16.9, "asymmetry": 0.16, "Vzz_axis": "towards a neighbouring Co", "isotope": "79Br", "quadrupole_coupling_size_MHz": 126, "highest_NQR_line_MHz": 63.5}, "Br3": {"Vzz_1e21_V_per_m2": 9.25, "asymmetry": 0.69, "Vzz_axis": "at 42° to its shortest bond (to Co)", "isotope": "79Br", "quadrupole_coupling_size_MHz": 69.0, "highest_NQR_line_MHz": 37.2}, "O1": {"Vzz_1e21_V_per_m2": 10.3, "asymmetry": 0.49, "isotope": "17O", "quadrupole_coupling_size_MHz": 6.34, "highest_NQR_line_MHz": 1.83}, "O2": {"Vzz_1e21_V_per_m2": 10.5, "asymmetry": 0.52, "isotope": "17O", "quadrupole_coupling_size_MHz": 6.49, "highest_NQR_line_MHz": 1.86}, "O3": {"Vzz_1e21_V_per_m2": 11.1, "asymmetry": 0.58, "isotope": "17O", "quadrupole_coupling_size_MHz": 6.87, "highest_NQR_line_MHz": 1.95}, "O4": {"Vzz_1e21_V_per_m2": 11.5, "asymmetry": 0.62, "isotope": "17O", "quadrupole_coupling_size_MHz": 7.15, "highest_NQR_line_MHz": 2.01}, "O5": {"Vzz_1e21_V_per_m2": 8.66, "asymmetry": 0.46, "isotope": "17O", "quadrupole_coupling_size_MHz": 5.36, "highest_NQR_line_MHz": 1.55}, "O6": {"Vzz_1e21_V_per_m2": 11.1, "asymmetry": 0.45, "isotope": "17O", "quadrupole_coupling_size_MHz": 6.86, "highest_NQR_line_MHz": 1.98}}}, "structure": {"cell": {"a": 20.838, "b": 8.573, "c": 14.76, "beta": 124.43}, "sites": [["Co", "4a", 0, 0, 0], ["Co", "8f", 0.1629, 0.1048, 0.1601], ["Co", "8f", 0.2109, 0.307, 0.8782], ["Co", "8f", 0.2112, 0.3201, 0.3813], ["Te", "8f", 0.1185, 0.009, 0.4015], ["Te", "8f", 0.1784, 0.5025, 0.1416], ["Br", "8f", 0.0485, 0.2435, 0.1441], ["Br", "8f", 0.092, 0.1814, 0.6781], ["Br", "8f", 0.1157, 0.4865, 0.8862], ["O", "8f", 0.0958, 0.0295, 0.007], ["O", "8f", 0.1843, 0.18, 0.4716], ["O", "8f", 0.1984, 0.1366, 0.9601], ["O", "8f", 0.2114, 0.2985, 0.1435], ["O", "8f", 0.2258, 0.4983, 0.3001], ["O", "8f", 0.2318, 0.1114, 0.3262]], "relaxed_in": "r²SCAN+U (U = 2.3 eV on Co)", "starting_structure": "a calculated one from the Materials Project"}, "ground_state": {"method": "r²SCAN+U", "program": "dft", "energy_above_hull_meV_per_atom": 0, "magnetic_order": "ferrimagnetic"}, "notes_on_the_results": {"notes": ["By Löwdin's projections, Br1's p orbital along the axis of Vzz holds 1.93 electrons, and the two across it 1.83 each on average; Br2's p orbital along the axis of Vzz holds 1.80 electrons, and the two across it 1.91 each on average; Br3's p orbital along the axis of Vzz holds 1.81 electrons, and the two across it 1.87 each on average. These counts move charge from anions to cations, so they compare only between sites with like neighbours, and to about 0.03 electron. In our tests an imbalance of under 0.2 electron followed the gradient poorly.", "Where the asymmetry is near 1, Vzz's sign and axis say little.", "The remaining notes are on the crystal's structure and ground state.", "The electrons with a U may settle in several states, and this is the lowest that a search found in this cell."]}, "run_times": {"this_property": ["r²SCAN+U single point with electric field gradients (58 atoms, 45 k-points, spin-polarised): 4.2 min on 16 vCPUs (AMD EPYC).", "r²SCAN+U single point (58 atoms, 45 k-points, spin-polarised): 4.7 min on 16 vCPUs (AMD EPYC).", "Together these used 2.4 vCPU-hours."]}}